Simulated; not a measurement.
{"formula": "SrAg2F11", "space_group": "I4/mcm", "property": "electric field gradients and quadrupole couplings", "method": {"name": "r²SCAN", "program": "dft", "known_error": "In our tests on 74 crystals, none a known magnet or with a U, 83 quadrupole couplings lay typically 10% from the measured ones, but small ones can be far off, and in four salts with nearly degenerate d orbitals Fe's Mössbauer splittings were mostly 1.6 to 3 times too large."}, "notes": ["The gradients are for atoms at rest. Vzz is the tensor's principal value of largest size. A coupling is the size of eQVzz/h, for the isotope's tabulated quadrupole moment Q (Stone, IAEA, INDC(NDS)-0833, 2021). A site's number counts its element's sites in the structure's order.", "The gradients are those of the magnetic state, whose order, uneven filling of the orbitals or slight distortion can give a site a gradient or an asymmetry that the structure's symmetry forbids. Where it makes a site's atoms differ, the largest is given. An NQR line leaves out the hyperfine field of that order, which would split it.", "The remaining notes are on the crystal's structure and ground state.", "Where the moments lie on non-metals, the gap in r²SCAN can be far narrower than a hybrid functional's.", "r²SCAN can choose the wrong magnetic order, or give one to a crystal that really has none."], "structure": {"cell": {"a": 9.076, "c": 10.509}, "sites": [["Ag", "8h", 0.1614, 0.6614, 0], ["Sr", "4a", 0, 0, 0.25], ["F", "4d", 0, 0.5, 0], ["F", "8h", 0.3122, 0.8122, 0], ["F", "32m", 0.0598, 0.2314, 0.3709]], "relaxed_in": "r²SCAN", "starting_structure": "a calculated one from the Alexandria database"}, "values": {"sites": {"Ag": {"Vzz_1e21_V_per_m2": -8.14, "asymmetry": 0.07}, "Sr": {"Vzz_1e21_V_per_m2": 2.87, "asymmetry": 0.0, "Vzz_axis": "along c", "isotope": "87Sr", "quadrupole_coupling_size_MHz": 21.1, "highest_NQR_line_MHz": 3.52}, "F1": {"Vzz_1e21_V_per_m2": 28.5, "asymmetry": 0.12}, "F2": {"Vzz_1e21_V_per_m2": 34.9, "asymmetry": 0.01}, "F3": {"Vzz_1e21_V_per_m2": 27.4, "asymmetry": 0.05}}}, "ground_state": {"method": "r²SCAN", "program": "dft", "energy_above_hull_meV_per_atom": 37, "magnetic_order": "antiferromagnetic"}, "run_times": {"this_property": ["r²SCAN single point with electric field gradients (28 atoms, 5×5×5 k-mesh, spin-polarised): 47 s on 16 vCPUs (Intel Xeon)."]}}